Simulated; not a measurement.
{"formula": "Fe5Ni7", "space_group": "C2/m", "property": "magnetocrystalline anisotropy and orbital moments", "method": {"name": "r²SCAN with spin–orbit coupling, in the projected form, by second variation, summed by tetrahedra, without the spins' canting", "program": "dft", "known_error": "On 20 ferromagnetic metals in our tests, given their measured structures and orders, it had the measured easy direction for 16 and the anisotropy constant within a factor of two for 10, but another order can reverse its sign. r²SCAN has no unique form for spins that can tilt. On 60 random magnets with small cells, in the DFT code but with smearing, older PAW data and coarser k-meshes, the spin–orbit part in its multicollinear form, which we trust less, differed from the projected form's by a median of 21%, and had the other sign for 6."}, "notes": ["The anisotropy field is 2K/M, the magnetic hardness is √(K/μ₀M²), and the bound on the energy product is for a coercivity as large as that field.", "The anisotropy is for 0 K, and includes the dipolar energy. We haven't tested the orbital moments against measurements.", "An element's sites are numbered as they come in the structure.", "The remaining notes are on the crystal's structure and ground state.", "r²SCAN puts the magnetic metals Cr, Fe and Co too low in energy beside many of their compounds, so one that has been made can seem unstable, most of all where that element is among its competing phases.", "r²SCAN can give a metal moments that are too large, or that the real one lacks, and can choose the wrong order."], "values": {"anisotropy_constant_MJ_per_m3": 0.25, "anisotropy_energy_meV_per_magnetic_atom": 0.017, "easy_axis": "[0.02 0 1]", "hard_axis": "[1 0 0.60]", "direction_is_clear_of_the_k_point_error": true, "anisotropy_field_T": 0.37, "magnetic_hardness_parameter": 0.33, "bound_on_the_energy_product_kJ_per_m3": 385, "spin_magnetisation_T": 1.69, "orbital_moments_μB": {"spins along [0.02 0 1]": {"Fe1": 0.058, "Fe2": 0.05, "Fe3": 0.056, "Ni1": 0.05, "Ni2": 0.05, "Ni3": 0.05, "Ni4": 0.053}, "spins along b": {"Fe1": 0.047, "Fe2": 0.049, "Fe3": 0.047, "Ni1": 0.05, "Ni2": 0.043, "Ni3": 0.039, "Ni4": 0.043}}}, "structure": {"cell": {"a": 12.715, "b": 2.553, "c": 9.204, "beta": 116.79}, "sites": [["Fe", "2a", 0, 0, 0], ["Fe", "4i", 0.1625, 0, 0.4882], ["Fe", "4i", 0.2948, 0, 0.2462], ["Ni", "2d", 0, 0.5, 0.5], ["Ni", "4i", 0.0376, 0, 0.749], ["Ni", "4i", 0.3348, 0, 0.0029], ["Ni", "4i", 0.3691, 0, 0.7543]], "relaxed_in": "r²SCAN", "starting_structure": "a calculated one from the Alexandria database"}, "ground_state": {"method": "r²SCAN", "program": "dft", "energy_above_hull_meV_per_atom": 60, "magnetic_order": "ferromagnetic"}, "notes_on_the_results": {"notes": ["Spin–orbit coupling is added to the collinear state by second variation. In r²SCAN the spin moments within atomic spheres are Fe1 3.05, Fe2 2.93, Fe3 3.03, Ni1 0.82, Ni2 0.75, Ni3 0.73, Ni4 0.81 μB. The magnetic atoms are taken to be those of Fe1, Fe2, Fe3, Ni1, Ni2, Ni3 and Ni4.", "The easiest direction is [0.02 0 1]. Spins along b cost 0.0170 meV per magnetic atom more, and along [1 0 0.60], the hardest, 0.0770. The barrier between the first two is K = 0.246 MJ/m³, to within about 0.023 from the k-points and how they are summed.", "In meV per magnetic atom, the energy along b less that along [0.02 0 1] is made of +0.0268 from spin–orbit coupling in second variation with smearing, +0.0010 from removing the smearing and −0.0108 from the dipolar fields between the atoms (without a sample's shape). Half the change in each element's spin–orbit energy is Fe +0.0189, Ni +0.0070. That splits what two elements cause together equally between them, and would add up to the first part if second order were exact.", "Orbital moments are means over a site's atoms, projected on orthogonalised (Löwdin) atomic orbitals, in second variation, and positive where parallel to the atom's spin.", "The dipolar part is summed over the spin density of the run without spin–orbit coupling. It leaves out each atom's field on itself, taking an atom to be all the points that lie nearest to it. With touching spheres as the atoms, it would be −0.0106 meV per magnetic atom, in place of −0.0108.", "In its projected form, r²SCAN sees the spin density only along the direction that is being tested, so a tilt of the spins away from that direction has no exchange field. Symmetry lets the spins cant when they lie along some of these directions. The projected form leaves out the energy of that canting, which can exceed the whole anisotropy, and reverse its sign.", "The finest k-mesh has 2,400 points. The directions' energies are summed on it by tetrahedra, which have no smearing but converge more slowly with the k-mesh. The density, the spin and orbital moments and the elements' shares have a Gaussian smearing of 0.1 eV. The PAW data and the cutoff, of 561 eV, are the defaults of the DFT code.", "The remaining notes are on the crystal's structure and ground state.", "Another structure of this formula, one from Alexandria in space group C2/m too but with its atoms arranged differently, lies 14 meV per atom below the crystal."]}, "run_times": {"this_property": ["r²SCAN single point (12 atoms, 300 k-points, spin-polarised): 57 s on 8 vCPUs (Intel Xeon).", "NumPy and SciPy, dipolar sum over the spin density: 7 s on 8 vCPUs (Intel Xeon).", "r²SCAN single point with force-theorem magnetic anisotropy, continued from the converged state (12 atoms, 300 k-points, 2,400-point k-mesh for the non-self-consistent bands, spin-polarised): 11 min on 8 vCPUs (Intel Xeon).", "Together these used 99 vCPU-minutes."]}}